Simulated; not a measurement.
{"formula": "Mg2ZnIn2", "space_group": "Amm2", "property": "plasma frequency and Fermi velocity", "method": {"name": "r²SCAN", "program": "The DFT code and BoltzTraP2 26.3.1", "known_error": "In our tests on 28 metals, its plasma frequencies missed the measured ones by 13% in the median and were mostly too high, most of all in the magnets Fe and FeSn, at 1.7 and 2.6 times the measured."}, "notes": ["BoltzTraP2 interpolated the bands from 2223 irreducible k-points. The sums over the Fermi surface are at 300 K, without spin–orbit coupling. The plasma frequency is Drude's, unscreened. All electrons are taken to have one mean free path λ, which isn't calculated. Correlations that make electrons heavier are left out."], "values": {"plasma_frequency_eV": 8.6, "rms_fermi_velocity_1e5_m_per_s": 12.7, "resistivity_times_mean_free_path_1e-16_ohm_m2": 8.91, "lowest_plasma_frequency_eV": 7.77, "highest_plasma_frequency_eV": 9.22, "resistivity_times_mean_free_path_along_best_axis_1e-16_ohm_m2": 7.98, "resistivity_times_mean_free_path_along_worst_axis_1e-16_ohm_m2": 10.4}, "structure": {"cell": {"a": 3.193, "b": 4.415, "c": 15.169}, "sites": [["Mg", "2a", 0, 0, 0], ["Mg", "2a", 0, 0, 0.2208], ["Zn", "2b", 0.5, 0, 0.4232], ["In", "2b", 0.5, 0, 0.6093], ["In", "2b", 0.5, 0, 0.8177]], "relaxed_in": "r²SCAN", "starting_structure": "a calculated one from the Alexandria database"}, "ground_state": {"method": "r²SCAN", "program": "dft", "energy_above_hull_meV_per_atom": 69, "magnetic_order": "none"}, "notes_on_the_results": {"notes": ["The plasma frequency is 9.22 eV along c, 8.74 along a and 7.77 along b, with a root mean square of 8.60. On their own k-mesh, these sums have 0.37 states per eV and atom at the Fermi level.", "The resistivity times λ is 7.98 × 10⁻¹⁶ Ω m² along c, 8.69 along a and 10.4 along b, with a harmonic mean of 8.91."]}, "run_times": {"this_property": ["r²SCAN single point with band energies, 5 runs (5 atoms, 432 k-points): from 15 s (bands at 132 k-points) to 24 s (bands at 320 k-points) on 4 vCPUs (AMD EPYC), summing to 1.7 min.", "r²SCAN single point with band energies, 2 runs (5 atoms, 432 k-points): 10 s (bands at 836 k-points) and 21 s (bands at 2,223 k-points) on 16 vCPUs (AMD EPYC).", "BoltzTraP2, band interpolation and Boltzmann transport, 4 runs (5 atoms): from 11 s (5 bands, 132 irreducible k-points) to 32 s (6 bands, 2,223 irreducible k-points) on 4 vCPUs (Intel Xeon), summing to 73 s.", "Together these used 20 vCPU-minutes."]}}